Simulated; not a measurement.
{"formula": "FeAl", "space_group": "P4/mmm", "property": "dilute substitutional solute", "of": {"solute": "Mn"}, "method": {"name": "r²SCAN supercell, relaxed in a fixed cell and corrected for its strain", "program": "dft", "known_error": "In pure non-magnetic metals, plain r²SCAN missed 22 measured heats of solution by 0.13 eV on average and up to 0.5, 32 changes of volume by 0.6 Å³ and up to 3.8, with transition metals' the worst, and 18 bindings with a vacancy by 0.07 eV and up to 0.2, and all three heats at saturation were 0.3 to 0.7 eV too high; no compound was checked; no magnet was checked in this functional."}, "notes": ["One atom of Mn took the place of one of Fe or Al in an antiferromagnetic supercell of 64 atoms that repeats every 10.2 Å, and the atoms were relaxed in the fixed cell. Each of two unlike sites was calculated.", "The remaining notes are on the crystal's structure and ground state.", "A real form can lie above another if it is made at high pressure or temperature. DFT can also misrank two forms, as r²SCAN puts rutile above anatase, and hcp Co above bcc.", "r²SCAN puts the magnetic metals Cr, Fe and Co too low in energy beside many of their compounds, so one that has been made can seem unstable, most of all where that element is among its competing phases.", "r²SCAN can give a metal moments that are too large, or that the real one lacks, and can choose the wrong order."], "values": {"replaces": "Fe", "heat_of_solution_from_its_element_eV": -0.14, "chemical_potential_of_the_replaced_atom_for_that_heat_from_its_element_eV": -0.19, "heat_of_solution_at_saturation_eV": 0.24, "change_of_volume_Å3_per_solute_atom": 1.9, "solute_moment_μB": 2.8}, "structure": {"cell": {"a": 3.052, "c": 2.711}, "sites": [["Fe", "1a", 0, 0, 0], ["Al", "1d", 0.5, 0.5, 0.5]], "relaxed_in": "r²SCAN", "starting_structure": "a measured one from the Crystallography Open Database"}, "ground_state": {"method": "r²SCAN", "program": "dft", "energy_above_hull_meV_per_atom": 45, "magnetic_order": "antiferromagnetic"}, "notes_on_the_results": {"notes": ["Its heat of solution on Fe is −0.14 eV, counted from antiferromagnetic δ-Mn (space group Im-3m, lower in r²SCAN than its usual form), so dissolving it gives off heat. By these energies the host lies above a mixture of other phases, and so can't grow in equilibrium. The conditions that those would set stand in for its growth, with a chemical potential, counted from the element at 0 K, of −0.19 eV for Fe. The heat would be 0.39 eV on Al. At saturation the heat on Fe is 0.24 eV, with chemical potentials, counted from the elements at 0 K, of −0.38 eV for Mn and −0.19 eV for Fe, in equilibrium with solid Fe₂Al from Alexandria, solid Fe₃Al₄ (structure by analogy) and solid MnFeAl₂ from our own calculations. That heat depends on how stable solid Fe₂Al, solid Fe₃Al₄ and solid MnFeAl₂ really are, for which only a predicted structure was used. The higher the heat at saturation, the less dissolves. The host lies 45 meV per atom above its competing phases of other formulas, and is taken as level with them for the chemical potentials, which is a convention: setting them by the host and some of those phases could move a heat by many times that much.", "With the Mn on Fe, relaxing moves the nearest atoms: 8 Al by 0.02 Å outwards; 6 Fe by under 0.01 Å on average. The Mn stays on the site, and as nearest neighbours has 8 Al at 2.57 Å and 6 Fe at 2.73 to 3.04 Å. By the cell's stress and the host's bulk modulus, each atom of Mn would swell the crystal by 1.9 Å³, or 15% of a mean atom's volume. The Mn has a moment of 2.84 μB. A real solute's may fluctuate or be screened, which this calculation can't show, and its size and heat depend on it. The cell has a net moment of 0.53 μB, along the solute's.", "On Al the Mn would change the volume by +0.7 Å³, has a moment of 3.31 μB, and has 8 Fe at 2.57 Å and 6 Al at 2.70 to 3.01 Å.", "No site between the atoms was calculated. Each cell was relaxed again after the Mn had been pushed 0.3 Å off its place, so that no symmetry could hold it. That gained no more than 0.02 eV. A lower form may still have been missed. Zero-point motion and the entropy of vibrations are left out.", "The remaining notes are on the crystal's structure and ground state.", "The crystal's relaxation began in space group Pm-3m with 2 atoms in the primitive cell, and didn't keep that symmetry.", "Another structure of this formula, one built by analogy with a form of FeGa, in space group R-3m, lies 34 meV per atom below the crystal."]}, "run_times": {"this_property": ["Choice of a supercell: 3 s on 16 vCPUs (AMD EPYC).", "r²SCAN single point (4 atoms, 3,072 k-points, spin-polarised): 9 s on 4 vCPUs (Intel Xeon 6975P-C).", "r²SCAN single point, 2 runs (4 atoms, 3,072 k-points, spin-polarised): 12 to 13 s each on 4 vCPUs (AMD EPYC).", "r²SCAN single point, 6 runs (64 atoms, spin-polarised): from 26 s (3×3×3 k-mesh) to 2.3 min (192 k-points) on 16 vCPUs (AMD EPYC), summing to 5.9 min.", "r²SCAN relaxation in a fixed cell, 6 runs (64 atoms, 3×3×3 k-mesh, spin-polarised): from 33 s (4 steps) to 2.7 min (6 steps) on 16 vCPUs (AMD EPYC), summing to 8.3 min.", "Together these used 3.8 vCPU-hours.", "Its runs, timed or not, include those on the perfect crystal, but not any shared ones behind its elements' energies and its competing phases."]}}